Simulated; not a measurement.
{"formula": "Mg4PtSi2", "space_group": "R-3m", "property": "orbital make-up of the electronic states", "method": {"name": "r²SCAN, with Löwdin's projections of the states", "program": "our DFT code", "known_error": "In our tests on 61 crystals, our DFT code and VASP agreed within 0.05 eV on a centre and 1 point on a share nine times in ten, but another choice of orbitals often changes a share by 10 to 60% of itself, and typically moves a centre by 0.1 eV, or by 0.3 for an early metal's d and 0.7 for a metal's p."}, "notes": ["Our DFT code projects the states on free atoms' orbitals, made orthogonal by Löwdin's method, and our own script averages over energy, so counts and shares are approximate.", "A shell's centre is the mean energy of the middle 80% of its filled states, over all its element's atoms, and its marks are the means around their 10% and 90% points. Its count includes its share of the bonds, so a formally empty shell has one too.", "Energies are from the Fermi level, and states are counted down to −12 eV, or −17 for Si 3p. A shell may have gaps between its marks, so its centre is a mean and needn't be a level. Weight in a distant band can pull a mark far out, and the centre too.", "Densities of states are of both spins, and are converged to about 5%, except beside narrow peaks and in dips. Those at the Fermi level are averaged over about 0.1 eV, so beside a steep edge they take in its tail.", "These states are calculated without spin–orbit coupling, which would split Pt 5d."], "caution": "Some of these results are doubtful; see the notes after them.", "structure": {"cell": {"a": 4.397, "c": 25.255}, "sites": [["Mg", "6c", 0, 0, 0.2023], ["Mg", "6c", 0, 0, 0.3769], ["Pt", "3a", 0, 0, 0], ["Si", "6c", 0, 0, 0.0938]], "relaxed_in": "r²SCAN", "starting_structure": "a calculated one from the Alexandria database"}, "values": {"filled_shells": {"Pt 5d": {"electrons_per_atom": 9.3, "centre_eV": -3.65, "lower_mark_eV": -4.8, "upper_mark_eV": -2.1}, "Si 3p": {"electrons_per_atom": 4.2, "centre_eV": -2.49, "lower_mark_eV": -4.8, "upper_mark_eV": -0.6}}, "states_at_the_fermi_level_per_eV_per_atom": 0.38, "mean_states_per_eV_per_atom_in_ranges_from_the_fermi_level": {"−1.5 to 0 eV": 0.42, "−0.3 to 0 eV": 0.37, "0 to 0.3 eV": 0.33, "0 to 1.5 eV": 0.19}, "shares_at_the_fermi_level_percent": {"Si 3p": 44, "Pt 5d": 9, "the rest": 46}, "states_at_the_fermi_level_per_eV_per_atom_of_its_element": {"Pt 5d": 0.24, "Si 3p": 0.58}}, "ground_state": {"method": "r²SCAN", "program": "our DFT code", "energy_above_hull_meV_per_atom": 106, "magnetic_order": "none"}, "notes_on_the_results": {"notes": ["Within 1.5 eV of the Fermi level the density of states, per eV and atom and averaged over about 0.1 eV, is highest (0.54) at −1.35 eV. Within 1.5 eV of the Fermi level it is lowest (0.12) at +1.05 eV.", "The rest of the states lies in shells that aren't named, such as most elements' outer s, or in no orbital, as between the atoms. At the Fermi level it is so large that the named shells are a poor description. Most metals' empty p shells aren't projected on, so their neighbours' counts and shares take in part of that weight."]}, "run_times": {"this_property": ["Our DFT code, r²SCAN single point with density of states (7 atoms, 10×10×10 k-mesh, 17×17×17 k-mesh for the density of states): 19 s on 16 vCPUs (AMD EPYC)."]}}